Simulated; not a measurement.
{"subject": "A step of wet etching: the Si–O bond of Si(CH₃)₂–O in the ring Si(CH₃)₂O(SiH₂O)₂, attacked in water by HF₂⁻, with 3 further water molecules", "context": "The cluster is a free molecule that stands for one site of a low-k organosilicate, with no lattice to hold it. The etchant is met in buffered and dilute HF. Clusters and etchants are crossed systematically, so this needn't be a workable etch, and one step's rate isn't a film's etch rate.", "cluster_smiles": "C[Si:1]1(C)O[SiH2]O[SiH2][O:2]1", "etchant_smiles": "[F-:3].F", "numbered_atoms": "1 is the centre, 2 leaves it, and 3 or an atom like it attacks. Protons on N, O, S and halogens are free to move, so the names are of the starting forms.", "total_charge": -1, "method": {"search": "A learned potential (OrbMol-v2), with a correction for the solvent that we fitted to DFT, searched at random for the complexes, intermediates and saddles, with protons passing directly or by way of the other molecules. It kept only paths on which the named etchant breaks the named bond, though a water may bind the centre too, and which leave the cluster's other bonds whole. So an attack by another of the molecules, on another bond or on a capping group may be faster. Most of that search ran on a quicker network that we taught to copy the potential, which then refined the lowest. All structures are closed shells, so no path by way of radicals, or of the solid's own electrons and holes, was searched.", "structures_and_vibrations": "B3LYP-D4 in PySCF, in a C-PCM continuum of water with SMD's radii (but at least 2 Å for metals), then converged the lowest candidates, followed each saddle downhill to both its ends by relaxations in short steps, and gave the vibrations, by differences of its forces. Its basis is def2-SVP on H to F, and def2-TZVP on heavier atoms without the main groups' f functions, with diffuse functions on N, chalcogens and halogens. Every structure, vibration and energy here is from DFT or beyond. ", "energies": "Final energies are single points by PySCF, in the def2-TZVPD basis with density fitting, in SMD's continuum of water at 25 °C, with SMD18's radii for Br and I and at least 2 Å for each metal. Elements past Kr have def2's scalar-relativistic core potentials, and there is no other relativity, no spin–orbit coupling and no counterpoise correction. The second continuum is C-PCM, with 1.2 times the van der Waals radii (1.32 Å for H, and at least 2.4 Å for metals) and no surface tensions. The values in a vacuum are on the same structures. There most ions with two or more negative charges don't bind their last electrons, which only the basis holds in. CCSD(T) is a composite estimate of its basis limit in a vacuum, with ωB97M-V's solvation energy added: Hartree–Fock in quadruple zeta, MP2's correlation extrapolated from triple and quadruple zeta (both by PySCF), and Psi4's DLPNO-CCSD(T) less its local MP2 in triple zeta, with its normal cut-offs, but for a tight one on pairs and looser ones on triples. The bases are jun-cc-pV(n+d)Z for H, B to F and Al to Cl, cc-pwCVnZ for the d block, and aug-cc-pwCVnZ less its highest diffuse shell for the heavier p block, with core potentials from Cu on. The d block's outer cores and the heavier p block's d shells are correlated, and other cores are frozen. On 14 small reactions of ours, the local approximation was 0.014 eV (0.6% of their mean size) from canonical CCSD(T) on average, and at most 0.04 eV (3%), and bound every complex a little too weakly.", "charges_and_bond_orders": "Charges, Wiberg's bond orders (both in intrinsic atomic orbitals) and frontier levels are ωB97M-V's in SMD. Atoms are numbered by their lines in that point's own structure, and angles are in degrees.", "free_energies": "A free energy adds to each method's energy the zero-point and thermal terms of a rigid rotor and harmonic oscillator, with Grimme's free-rotor entropy for soft modes, at 1 mol/L. Each state is the lowest arrangement that was found for it, with no symmetry number or entropy of conformers, so values are for one bond. Changes of conformer and of hydrogen bonds, the moves of protons away from an intermediate's centre or within the reactants' and products' complexes, and a metal's uptake of water are all taken to be fast.", "barriers_and_rates": "The barrier is the largest rise in free energy along the path, from the separate reactants, their complex, or any intermediate that is reached before that rise's top. B3LYP-D4, with estimated thermal terms, judges which minima off the path are so reached. But where such a minimum seemed deep enough to raise the barrier, and its way in lay within about 30 kJ/mol of that top, ωB97M-V at 25 °C settles it for all methods. Every method's barrier is along the path that is lowest by ωB97M-V, which needn't be its own lowest. Rates are Eyring's, with no tunnelling or recrossing. The continuum is that of pure water at 25 °C at every temperature, which is a rough stand-in for a hot or concentrated bath, and its own entropy is counted in the energy. Bringing molecules together costs a gas's entropy here, so a barrier from the separate reactants probably grows too fast with temperature, by roughly 15 kJ/mol in 100 K, and these rates give no reliable activation energy."}, "known_errors": "These calculations missed their check against measurements, in every method. On 31 measured rates of molecules in water, ωB97M-V's barriers are 13 kJ/mol (17%) off on average, which is over a hundredfold in rate. It orders 49 of 53 clearly different pairs of molecules' rates rightly, but its differences are about as far off as the measured ones are large. Against 19 etch rates of Si, Ge and their compounds, each taken as one site's barrier, it's 27 kJ/mol (30%) off, and orders only 16 of 21 clear pairs rightly, so it doesn't predict selectivities. Its 22 activation energies are 30 kJ/mol (51%) too low on average. No molecule tested an oxidation, fluoride's attack on Si, or any bond of Si or Ge but Si–O, and nothing tested HfO₂, ZrO₂, a low-k film or any III–V compound but AlN. For Si–O bonds, ωB97M-V's barriers are 13 kJ/mol (19%) too high on average for four methylsiloxanes with H₃O⁺ and OH⁻, but 30 (30%) too low against six etch rates of silica. In our own tests, three new searches in place of the one, with an earlier and less thorough way of following them up, moved 102 barriers by 4 kJ/mol (6%) on average, 13 of them by over 10, and by at most 26. Converging and vibrating the structures again in a triple-zeta basis on every atom moved 21 smaller cases' barriers by 1.2 kJ/mol (1.4%) on average, and by at most 4. The forces leave out the grid's response. Adding it, on a finer grid, moved 34 structures' free energies by 0.3 kJ/mol on average (0.4% of a typical barrier), and by at most 3.", "separate_reactants": {"about": "The zero of every level is the cluster alone at 1 mol/L, and the etchant together with its waters at 1 mol/L, each in the continuum. The etchant's waters are arranged as in a further search, for forms with fewer hydrogen bonds, whose softer vibrations lower the free energy. ", "cluster": {"centre": "Si2", "centre's_charge": 1.73, "centre's_neighbours": [{"atoms": "Si2–O8", "group": "O(Si), which leaves", "length_ang": 1.667, "bond_order": 0.7, "charge": -1.01, "hydrogen_bonds_accepted": 0}, {"atoms": "Si2–C1", "group": "CH₃", "length_ang": 1.846, "bond_order": 0.82, "charge": -0.93, "angle_from_the_leaving_atom": 109}, {"atoms": "Si2–C3", "group": "CH₃", "length_ang": 1.847, "bond_order": 0.82, "charge": -0.93, "angle_from_the_leaving_atom": 109}, {"atoms": "Si2–O4", "group": "O(Si)", "length_ang": 1.668, "bond_order": 0.7, "charge": -1.01, "hydrogen_bonds_accepted": 0, "angle_from_the_leaving_atom": 105}], "highest_filled_eV": -10.246, "lowest_empty_eV": 0.933}, "etchant_with_its_waters": {"molecules": "HF₂⁻ + 3 H₂O", "highest_filled_eV": -11.33, "imaginary_modes_counted_as_real_per_cm": ["52i"]}}, "mechanism": "associative: the centre takes a new group, and the bond breaks afterwards", "lowest_path_found": [{"point": "the reactants' complex", "molecules": "Si₃C₂H₁₀O₃ + HF₂⁻ + 3 H₂O", "free_energy_at_25_C_kJ_per_mol": {"ωB97M-V": 39.6, "PBE0-D3(BJ)": 36.2, "r²SCAN-D4": 33.7, "LC-ωPBE-D3(BJ)": 40.8, "ωB97M-V in C-PCM": 40.6}, "energy_without_thermal_terms_by_ωB97M-V_kJ_per_mol": -28.9, "centre": "Si2", "centre's_charge": 1.72, "centre's_neighbours": [{"atoms": "Si2–O8", "group": "O(Si), which leaves", "length_ang": 1.675, "bond_order": 0.69, "charge": -1.0, "hydrogen_bonds_accepted": 1}, {"atoms": "Si2–C1", "group": "CH₃", "length_ang": 1.844, "bond_order": 0.83, "charge": -0.92, "angle_from_the_leaving_atom": 109}, {"atoms": "Si2–C3", "group": "CH₃", "length_ang": 1.846, "bond_order": 0.82, "charge": -0.93, "angle_from_the_leaving_atom": 109}, {"atoms": "Si2–O4", "group": "O(Si)", "length_ang": 1.665, "bond_order": 0.71, "charge": -1.01, "hydrogen_bonds_accepted": 0, "angle_from_the_leaving_atom": 105}]}, {"point": "saddle 1", "what": "Between the two ends of its descents, Si2–F10 forms.", "unstable_mode_per_cm": "119i", "that_mode_mostly_changes": ["Si2–F10"], "free_energy_at_25_C_kJ_per_mol": {"ωB97M-V": 96.8, "PBE0-D3(BJ)": 101.7, "r²SCAN-D4": 94.1, "LC-ωPBE-D3(BJ)": 103.8, "ωB97M-V in C-PCM": 98.2}, "energy_without_thermal_terms_by_ωB97M-V_kJ_per_mol": 25.9, "centre": "Si2", "centre's_charge": 1.68, "centre's_neighbours": [{"atoms": "Si2–O8", "group": "O(Si), which leaves", "length_ang": 1.762, "bond_order": 0.56, "charge": -0.98, "hydrogen_bonds_accepted": 1}, {"atoms": "Si2–C1", "group": "CH₃", "length_ang": 1.854, "bond_order": 0.83, "charge": -0.9, "angle_from_the_leaving_atom": 99}, {"atoms": "Si2–C3", "group": "CH₃", "length_ang": 1.854, "bond_order": 0.83, "charge": -0.9, "angle_from_the_leaving_atom": 99}, {"atoms": "Si2–O4", "group": "O(Si)", "length_ang": 1.657, "bond_order": 0.72, "charge": -0.99, "hydrogen_bonds_accepted": 0, "angle_from_the_leaving_atom": 99}, {"atoms": "Si2–F10", "group": "F", "length_ang": 2.426, "bond_order": 0.14, "charge": -0.69, "hydrogen_bonds_accepted": 2, "angle_from_the_leaving_atom": 177}]}, {"point": "intermediate 1", "what": "an adduct", "molecules": "Si₃C₂H₁₀O₃F⁻ + HF + 3 H₂O", "free_energy_at_25_C_kJ_per_mol": {"ωB97M-V": 73.8, "PBE0-D3(BJ)": 78.6, "r²SCAN-D4": 67.7, "LC-ωPBE-D3(BJ)": 83.3, "ωB97M-V in C-PCM": 75.3}, "energy_without_thermal_terms_by_ωB97M-V_kJ_per_mol": -3.0, "centre": "Si2", "centre's_charge": 1.67, "centre's_neighbours": [{"atoms": "Si2–O8", "group": "O(Si), which leaves", "length_ang": 1.715, "bond_order": 0.64, "charge": -0.98, "hydrogen_bonds_accepted": 1}, {"atoms": "Si2–C1", "group": "CH₃", "length_ang": 1.876, "bond_order": 0.8, "charge": -0.9, "angle_from_the_leaving_atom": 117}, {"atoms": "Si2–C3", "group": "CH₃", "length_ang": 1.874, "bond_order": 0.82, "charge": -0.89, "angle_from_the_leaving_atom": 117}, {"atoms": "Si2–O4", "group": "O(Si)", "length_ang": 1.79, "bond_order": 0.53, "charge": -1.04, "hydrogen_bonds_accepted": 0, "angle_from_the_leaving_atom": 93}, {"atoms": "Si2–F9", "group": "F", "length_ang": 1.927, "bond_order": 0.33, "charge": -0.63, "hydrogen_bonds_accepted": 2, "angle_from_the_leaving_atom": 84}]}, {"point": "saddle 2", "what": "Between the two ends of its descents, Si2–O8 breaks and H30 moves from F9 to O8.", "unstable_mode_per_cm": "113i", "that_mode_mostly_changes": ["Si2–O8"], "free_energy_at_25_C_kJ_per_mol": {"ωB97M-V": 74.2, "PBE0-D3(BJ)": 79.3, "r²SCAN-D4": 71.2, "LC-ωPBE-D3(BJ)": 82.9, "ωB97M-V in C-PCM": 73.3}, "energy_without_thermal_terms_by_ωB97M-V_kJ_per_mol": 7.6, "centre": "Si2", "centre's_charge": 1.7, "centre's_neighbours": [{"atoms": "Si2–O8", "group": "O(Si), which leaves", "length_ang": 2.236, "bond_order": 0.23, "charge": -0.99, "hydrogen_bonds_accepted": 1}, {"atoms": "Si2–C1", "group": "CH₃", "length_ang": 1.861, "bond_order": 0.83, "charge": -0.9, "angle_from_the_leaving_atom": 84}, {"atoms": "Si2–C3", "group": "CH₃", "length_ang": 1.863, "bond_order": 0.83, "charge": -0.9, "angle_from_the_leaving_atom": 83}, {"atoms": "Si2–O4", "group": "O(Si)", "length_ang": 1.681, "bond_order": 0.68, "charge": -0.99, "hydrogen_bonds_accepted": 1, "angle_from_the_leaving_atom": 86}, {"atoms": "Si2–F10", "group": "F", "length_ang": 1.718, "bond_order": 0.5, "charge": -0.62, "hydrogen_bonds_accepted": 1, "angle_from_the_leaving_atom": 179}], "other_changing_bonds": [{"atoms": "O8–H30", "length_ang": 1.302, "bond_order": 0.34}, {"atoms": "F9–H30", "length_ang": 1.068, "bond_order": 0.48}]}, {"point": "the products' complex", "molecules": "Si₃C₂H₁₁O₃F + F⁻ + 3 H₂O", "free_energy_at_25_C_kJ_per_mol": {"ωB97M-V": 22.0, "PBE0-D3(BJ)": 22.6, "r²SCAN-D4": 14.1, "LC-ωPBE-D3(BJ)": 28.6, "ωB97M-V in C-PCM": 25.4}, "energy_without_thermal_terms_by_ωB97M-V_kJ_per_mol": -51.4, "centre": "Si2", "centre's_charge": 1.78, "centre's_neighbours": [{"atoms": "Si2–O8", "group": "OH(Si), which leaves", "length_ang": 3.827, "bond_order": 0, "charge": -0.95, "hydrogen_bonds_accepted": 0}, {"atoms": "Si2–C1", "group": "CH₃", "length_ang": 1.845, "bond_order": 0.83, "charge": -0.94}, {"atoms": "Si2–C3", "group": "CH₃", "length_ang": 1.841, "bond_order": 0.84, "charge": -0.93}, {"atoms": "Si2–O4", "group": "O(Si)", "length_ang": 1.653, "bond_order": 0.71, "charge": -1.0, "hydrogen_bonds_accepted": 1}, {"atoms": "Si2–F9", "group": "F", "length_ang": 1.635, "bond_order": 0.62, "charge": -0.59, "hydrogen_bonds_accepted": 0}]}], "barrier": {"at_25_C_kJ_per_mol": {"ωB97M-V": 96.8, "PBE0-D3(BJ)": 101.7, "r²SCAN-D4": 94.1, "LC-ωPBE-D3(BJ)": 103.8, "ωB97M-V in C-PCM": 98.2}, "range_over_the_methods_kJ_per_mol": 9.7, "that_range_as_percent_of_ωB97M-V's_barrier": 10, "by_ωB97M-V_it_runs": "from the separate reactants to saddle 1", "its_parts_by_ωB97M-V_kJ_per_mol": {"energy_in_a_vacuum": -0.7, "the_continuum": 26.6, "zero_point_energy": 11.0, "thermal_enthalpy": -3.1, "minus_T_times_entropy": 63.0}, "the_same_rise_by_the_structures'_B3LYP-D4_kJ_per_mol": 97.0}, "rates": [{"celsius": 25, "barrier_by_ωB97M-V_kJ_per_mol": 96.8, "log10_of_the_rate_per_second_with_1_mol_per_L_of_etchant": {"ωB97M-V": -4.2, "PBE0-D3(BJ)": -5.0, "r²SCAN-D4": -3.7, "LC-ωPBE-D3(BJ)": -5.4, "ωB97M-V in C-PCM": -4.4}, "log10_of_the_dilute_rate_constant_from_the_separate_reactants_by_ωB97M-V_L_per_mol_s": -4.2}, {"celsius": 80, "barrier_by_ωB97M-V_kJ_per_mol": 108.4, "log10_of_the_rate_per_second_with_1_mol_per_L_of_etchant": {"ωB97M-V": -3.2, "PBE0-D3(BJ)": -3.9, "r²SCAN-D4": -2.8, "LC-ωPBE-D3(BJ)": -4.2, "ωB97M-V in C-PCM": -3.4}}], "net_reaction": {"about": "That bond's reaction with the neutral reagent, between separate molecules in the continuum with no explicit water, each at 1 mol/L but for water, which is pure. Against eight measured equilibria, ωB97M-V's net reactions are 28 kJ/mol (109%) too favourable for the four in which HF replaces a borate's OH, and 6 (47%) off on average for the rest. Against the NBS tables (Wagman et al., J. Phys. Chem. Ref. Data 11, Suppl. 2, 1982), ωB97M-V in SMD hydrates a lone HF 14 kJ/mol (43%) too weakly, and a water 4 kJ/mol (16%) too strongly, which by itself makes the side with HF too high.", "smiles": "C[Si]1(C)O[SiH2]O[SiH2]O1 + F >> C[Si](C)(F)O[SiH2]O[SiH2]O", "free_energy_at_25_C_kJ_per_mol": {"ωB97M-V": -23.3, "PBE0-D3(BJ)": -23.0, "r²SCAN-D4": -28.9, "LC-ωPBE-D3(BJ)": -19.4, "CCSD(T)": -20.1, "ωB97M-V in C-PCM": -19.7}, "energy_without_thermal_terms_by_ωB97M-V_kJ_per_mol": -57.2}, "other_saddles_or_held_points": {"about": "These are the structures' own B3LYP-D4 energies, with no thermal terms, above the reactants' complex. None is on the paths above.", "list": [{"between": ["the reactants' complex", "the products' complex"], "is_a_saddle": true, "energy_kJ_per_mol": 78.3, "changing_bonds_ang": ["Si–O 2.62"]}]}, "starts_in_the_search": 10623, "series": ["Si(CH₃)₂ in a ring of O and SiH₂, in which what changes is the ring's size", "Si(CH₃)₂–O in the ring Si(CH₃)₂O(SiH₂O)₂ with each etchant"], "structures_ang": {"the separate cluster": ["C -1.811 -0.753 -1.315", "Si -0.518 -0.552 -0.012", "C -0.571 -1.838 1.313", "O 0.989 -0.556 -0.724", "Si 2.221 0.526 -0.805", "O 1.743 1.873 0.025", "Si 0.340 2.256 0.810", "O -0.658 0.959 0.678", "H -1.728 0.039 -2.076", "H -2.819 -0.704 -0.870", "H -1.705 -1.729 -1.816", "H -0.432 -2.843 0.882", "H 0.223 -1.665 2.058", "H -1.544 -1.819 1.831", "H 2.480 0.889 -2.212", "H 3.427 -0.033 -0.163", "H -0.276 3.431 0.163", "H 0.639 2.521 2.232"], "the reactants' complex": ["C 0.783 2.012 -1.574", "Si 1.282 0.501 -0.641", "C 1.813 0.817 1.099", "O 2.499 -0.292 -1.454", "Si 2.692 -1.824 -2.012", "O 1.324 -2.659 -1.610", "Si -0.077 -2.213 -0.857", "O 0.001 -0.579 -0.644", "F -2.360 2.676 0.898", "F -1.445 1.893 2.838", "O -2.599 0.635 -0.829", "O -1.081 -0.738 2.814", "O -3.074 -1.491 0.990", "H -0.046 2.524 -1.060", "H 0.458 1.756 -2.594", "H 1.630 2.715 -1.642", "H 2.041 -0.131 1.615", "H 2.714 1.451 1.122", "H 1.015 1.331 1.657", "H 3.855 -2.456 -1.360", "H 2.840 -1.809 -3.481", "H -1.227 -2.531 -1.723", "H -0.154 -2.903 0.443", "H -1.903 2.292 1.861", "H -1.686 0.296 -0.886", "H -2.530 1.408 -0.221", "H -0.198 -0.898 2.449", "H -1.175 0.246 2.828", "H -2.368 -1.270 1.638", "H -3.025 -0.759 0.338"], "saddle 1": ["C -1.759 -1.504 0.623", "Si -0.671 -0.555 -0.542", "C -0.044 -1.303 -2.118", "O 0.311 0.580 0.161", "Si 0.423 2.192 0.353", "O -0.895 2.857 -0.393", "Si -2.135 2.151 -1.215", "O -1.888 0.521 -1.224", "F -3.691 -0.697 -2.468", "F 1.060 -1.943 0.439", "O 1.311 -1.014 2.802", "O 3.482 0.556 2.223", "O 3.291 -0.790 -0.312", "H -2.623 -1.903 0.066", "H -1.243 -2.332 1.122", "H -2.152 -0.813 1.387", "H 0.401 -0.509 -2.740", "H 0.700 -2.091 -1.957", "H -0.894 -1.723 -2.681", "H 1.650 2.704 -0.290", "H 0.390 2.539 1.788", "H -3.408 2.457 -0.530", "H -2.148 2.656 -2.603", "H 1.167 -1.387 1.875", "H 0.513 -0.500 2.993", "H 3.262 1.494 2.325", "H 2.667 0.065 2.501", "H 3.465 -0.227 0.469", "H 2.436 -1.241 -0.076", "H -2.977 -0.240 -1.979"], "intermediate 1": ["C 0.698 0.391 2.517", "Si -0.348 -0.241 1.094", "C -2.222 -0.224 1.054", "O -0.245 -1.948 1.625", "Si 0.821 -3.146 1.467", "O 1.831 -2.783 0.194", "Si 1.779 -1.455 -0.781", "O 0.467 -0.559 -0.381", "F -0.442 1.561 0.421", "F 1.122 1.627 -3.551", "O -2.177 2.349 -1.394", "O 1.691 2.574 -0.901", "O -0.751 0.420 -2.650", "H 0.827 1.482 2.535", "H 1.697 -0.076 2.475", "H 0.245 0.072 3.470", "H -2.652 -1.062 1.621", "H -2.629 0.721 1.445", "H -2.561 -0.313 0.008", "H 1.674 -3.312 2.670", "H 0.145 -4.431 1.166", "H 3.024 -0.683 -0.584", "H 1.641 -1.873 -2.192", "H 0.306 1.103 -3.191", "H -3.076 2.102 -1.132", "H -1.605 2.106 -0.622", "H 0.929 2.178 -0.421", "H 1.573 2.285 -1.824", "H -1.384 1.110 -2.319", "H -0.378 0.028 -1.823"], "saddle 2": ["C -1.852 -1.766 0.365", "Si -0.397 -0.968 -0.479", "C 0.030 -1.148 -2.284", "O 0.264 0.354 0.321", "Si 0.606 1.927 -0.002", "O -0.811 2.692 -0.340", "Si -2.254 1.956 -0.727", "O -1.936 0.460 -1.248", "F -3.405 -0.570 -2.797", "F 0.806 -2.034 0.128", "O 0.939 -0.249 2.977", "O 3.525 0.492 2.376", "O 3.448 -1.094 0.051", "H -2.613 -2.058 -0.374", "H -1.552 -2.658 0.935", "H -2.325 -1.049 1.054", "H 0.345 -0.179 -2.701", "H 0.844 -1.873 -2.432", "H -0.847 -1.480 -2.859", "H 1.512 2.029 -1.165", "H 1.210 2.523 1.204", "H -3.089 1.972 0.502", "H -2.909 2.782 -1.771", "H 0.608 -0.068 2.071", "H 0.439 0.350 3.551", "H 3.500 1.434 2.148", "H 2.609 0.284 2.682", "H 3.509 -0.515 0.843", "H 2.534 -1.436 0.074", "H -2.739 -0.110 -2.099"], "the products' complex": ["C -2.364 0.810 -2.305", "Si -2.288 -0.590 -1.105", "C -1.316 -2.062 -1.630", "O -1.760 -0.073 0.374", "Si -1.508 1.309 1.238", "O -0.086 1.980 0.805", "Si 1.112 2.138 -0.316", "O 1.272 0.810 -1.246", "F -3.823 -1.087 -0.844", "F 2.251 -1.261 -0.226", "O 3.912 -0.172 1.453", "O 0.370 -1.769 1.522", "O 1.738 -0.016 3.253", "H -2.809 0.475 -3.256", "H -2.973 1.640 -1.911", "H -1.352 1.190 -2.515", "H -1.714 -2.465 -2.575", "H -0.262 -1.786 -1.787", "H -1.357 -2.856 -0.867", "H -2.601 2.264 0.960", "H -1.449 0.938 2.662", "H 0.754 3.253 -1.220", "H 2.347 2.434 0.444", "H 1.667 -0.038 -0.846", "H 4.561 -0.839 1.720", "H 3.327 -0.629 0.784", "H -0.432 -1.360 1.153", "H 1.066 -1.620 0.826", "H 2.562 -0.003 2.718", "H 1.155 -0.615 2.735"]}, "run_times": ["search by a learned potential (OrbMol-v2) plus a model of solvation (30 atoms): 583 s on 32 vCPUs (AMD EPYC).", "convergence of saddles, with the descents to their ends, by B3LYP-D4 in C-PCM water, in PySCF, 5 runs (30 atoms): 248 to 1,530 s each on 16 vCPUs (AMD EPYC, Intel Xeon).", "relaxation of the lowest candidates by B3LYP-D4 in C-PCM water, in PySCF, 3 runs (30 atoms): 542 to 767 s each on 16 vCPUs (AMD EPYC, Intel Xeon).", "vibrations by B3LYP-D4 in C-PCM water, in PySCF, 5 runs (30 atoms): 528 to 941 s each on 32 vCPUs (AMD EPYC, Intel Xeon).", "def2-TZVPD single points in PySCF, in four functionals in SMD water, and in ωB97M-V also in C-PCM and a vacuum, 6 runs (30 atoms): 675 to 996 s each on 8 vCPUs (AMD EPYC).", "search by a learned potential (OrbMol-v2) plus a model of solvation, 3 runs (12 to 20 atoms): 29 to 333 s each on 16 vCPUs (AMD EPYC).", "relaxation of the lowest candidates by B3LYP-D4 in C-PCM water, in PySCF, 2 runs (18 to 20 atoms): 38 to 240 s each on 8 vCPUs (AMD EPYC).", "vibrations by B3LYP-D4 in C-PCM water, in PySCF, 2 runs (18 to 20 atoms): 244 to 311 s each on 16 vCPUs (AMD EPYC).", "relaxation of the lowest candidates by B3LYP-D4 in C-PCM water, in PySCF, 2 runs (2 to 12 atoms): 12 to 105 s each on 4 vCPUs (AMD EPYC).", "vibrations by B3LYP-D4 in C-PCM water, in PySCF, 2 runs (2 to 12 atoms): 7 to 189 s each on 4 vCPUs (AMD EPYC).", "search by a learned potential (OrbMol-v2) plus a model of solvation (2 atoms): 11 s on 4 vCPUs (AMD EPYC).", "def2-TZVPD single points in PySCF, in four functionals in SMD water, and in ωB97M-V also in C-PCM and a vacuum, 4 runs (2 to 20 atoms): 11 to 420 s each on 4 vCPUs (AMD EPYC, Intel Xeon)."]}